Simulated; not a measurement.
{"formula": "Rb3NaCe3S8", "space_group": "R-3m", "property": "spin–orbit splittings at the band edges", "method": {"name": "r²SCAN with spin–orbit coupling", "program": "dft", "known_error": "In our tests on 11 semiconductors with no atom heavier than tellurium, r²SCAN's split-off energies were typically 5% under the measured ones (in Carrier and Wei, arXiv:cond-mat/0403409), while its gaps are usually too narrow, and its spin splittings have had only one test against measurement (Sakano et al., arXiv:1205.3005)."}, "notes": ["The bands, and so the gap, were made self-consistent with spin–orbit coupling, with no atom moved.", "The crystal has an inversion, which with time reversal keeps every level twofold, so no band's spins are split.", "Coordinates of k are in the reciprocal axes of the conventional cell.", "The remaining notes are on the crystal's structure and ground state.", "r²SCAN leaves the 4f electron of trivalent Ce at the Fermi level, which can make an insulator a metal. A partly filled 4f shell has several states in r²SCAN, and a calculation can end in one that is up to 0.1 eV per atom above the lowest.", "The gap in r²SCAN+rVV10 is typically 20 to 30% too narrow, by our tests."], "caution": "The crystal's structure or ground state is in some doubt; see the notes after the results.", "values": {"r²SCAN_gap_without_the_coupling_eV": 1.12, "r²SCAN_gap_with_the_coupling_eV": 0.98, "valence_top_at": "zone-boundary point k = (0, 0.5, 1)", "conduction_bottom_at": "zone-boundary point k = (0, 0, 1.5)", "valence_spin_splitting_meV": 0, "valence_spin_splitting_coefficient_α_eV_Å": 0, "conduction_spin_splitting_meV": 0, "conduction_spin_splitting_coefficient_α_eV_Å": 0}, "structure": {"cell": {"a": 8.208, "c": 22.666}, "sites": [["Rb", "9d", 0.5, 0, 0.5], ["Na", "3a", 0, 0, 0], ["Ce", "9e", 0.5, 0, 0], ["S", "6c", 0, 0, 0.2676], ["S", "18h", 0.1562, 0.8438, 0.6036]], "relaxed_in": "r²SCAN+rVV10", "starting_structure": "a calculated one from the Alexandria database"}, "ground_state": {"method": "r²SCAN+rVV10", "program": "dft", "energy_above_hull_meV_per_atom": 68, "magnetic_order": "none"}, "notes_on_the_results": {"notes": ["Without the coupling, neither edge is a threefold level that lies clear of the other bands, so no split-off energy is given.", "The remaining notes are on the crystal's structure and ground state.", "Its Ce comes out tetravalent, with no moment, which is doubtful in a compound without N, O, F or Cl: in our tests Ce was trivalent in all 30 such compounds that had a gap and a measured structure, though most of their formulas ask for that. So the real crystal, if it exists, may have moments on Ce, and then a narrower gap or none, whatever the method's usual error."]}, "run_times": {"this_property": ["r²SCAN single point, 2 runs (15 atoms): 14 s (25 k-points) and 23 s (108 k-points) on 4 vCPUs (Intel Xeon).", "r²SCAN single point with band energies (15 atoms, 25 k-points, bands at 36 k-points): 18 s on 16 vCPUs (Intel Xeon).", "r²SCAN single point with band energies (15 atoms, 25 k-points, bands at 27 k-points): 23 s on 4 vCPUs (Intel Xeon).", "r²SCAN+SOC single point with band energies (15 atoms, 25 k-points, with a search for the band edges over many further k-points): 12 s on 16 vCPUs (Intel Xeon).", "Together these used 12 vCPU-minutes."]}}